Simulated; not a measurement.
{"formula": "Ag3OsBr6Cl2", "space_group": "C2/m", "property": "Mössbauer parameters", "of": {"nucleus": "189Os"}, "method": {"name": "r²SCAN+rVV10", "program": "dft", "known_error": "These runs use the DFT code's usual PAW data, as the ground state did."}, "notes": ["The parameters are for atoms at rest. Velocities are for the γ ray of 36.2 keV. The coupling is eQVzz, for the ground level's tabulated quadrupole moment Q of +860 mb (Stone, IAEA, INDC(NDS)-0833, 2021).", "The hyperfine field rests on the calculated magnetic order, leaves out its orbital and dipolar parts, which can be as large, and isn't given as a value. It has hardly been tested at this nucleus, and may be several times off.", "The isomer shift is against a source of ¹⁸⁹Ir, from the density at the nucleus by a straight line that is fitted to the measured shifts of 5 sites. So few sites, none of them in an alloy, make the known error itself unsure, and three of them are complex ions, which we calculated in salts of our own choice. We haven't compared this nucleus's calculated couplings with measured ones.", "Spin–orbit coupling is left out, which can move the gradients at and beside Os. In our tests it moved some heavy elements' by next to nothing, and Bi's in Bi₂Se₃ by over half.", "The gradients are those of the magnetic state, whose order, uneven filling of the orbitals or slight distortion can give a site a gradient or an asymmetry that the structure's symmetry forbids.", "The gradient at Os depends on how its open d shell is filled, which spin–orbit coupling, left out here, can change. In our tests on four salts of Fe with nearly degenerate d orbitals, the splittings were mostly 1.6 to 3 times too large.", "The remaining notes are on the crystal's structure and ground state.", "Without a U, r²SCAN+rVV10 can turn an insulating oxide or halide with moments into a metal.", "The magnetic orders were compared without spin–orbit coupling, which is strong on Os, and can change which is lowest.", "r²SCAN+rVV10 can give a metal moments that are too large, or that the real one lacks, and can choose the wrong order."], "structure": {"cell": {"a": 14.309, "b": 7.347, "c": 6.186, "beta": 103.92}, "sites": [["Ag", "2a", 0, 0, 0], ["Ag", "4f", 0.25, 0.25, 0.5], ["Os", "2d", 0, 0.5, 0.5], ["Br", "4i", 0.3879, 0, 0.7482], ["Br", "8j", 0.0958, 0.2599, 0.734], ["Cl", "4i", 0.1662, 0, 0.2444]], "relaxed_in": "r²SCAN+rVV10", "starting_structure": "a calculated one from the Alexandria database"}, "values": {"sites": {"Os": {"isomer_shift_mm_per_s": 0.75, "quadrupole_coupling_mm_per_s": -6.29, "Vzz_1e21_V_per_m2": -8.83, "asymmetry": 0.63, "Vzz_axis": "at 15° to its shortest bond (to Br)", "contact_hyperfine_field_T": null}}}, "ground_state": {"method": "r²SCAN+rVV10", "program": "dft", "energy_above_hull_meV_per_atom": 32, "magnetic_order": "antiferromagnetic"}, "notes_on_the_results": {"notes": ["At Os the calculation gives a contact hyperfine field of size 39.7 T.", "By Löwdin's projections in the DFT code, Os's d orbitals hold 6.48 electrons, and dxy + dx²−y² − (dxz + dyz)/2 − dz² is −0.17, with z along the axis of Vzz. These counts move charge from anions to cations, so they compare only between sites with like neighbours, and to about 0.03 electron. A positive imbalance makes Vzz more positive, but uneven p orbitals, which aren't counted, often outweigh it.", "The remaining notes are on the crystal's structure and ground state.", "Spin–orbit coupling takes the ground state's density of states at the Fermi level from 0.13 to 0.29 per eV per atom."]}, "run_times": {"this_property": ["r²SCAN+rVV10 single point with electric field gradients (24 atoms, 336 k-points, spin-polarised): 5.3 min on 16 vCPUs (Intel Xeon).", "r²SCAN+rVV10 single point with electric field gradients on a coarser k-mesh as a check (24 atoms, 150 k-points, spin-polarised): 2.3 min on 16 vCPUs (Intel Xeon).", "r²SCAN+rVV10 single point (24 atoms, 168 k-points, spin-polarised): 4.5 min on 16 vCPUs (Intel Xeon).", "Together these used 3.2 vCPU-hours."]}}